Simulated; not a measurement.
{"formula": "Ga3AlP4", "space_group": "P-43m", "property": "piezoelectric response", "method": {"name": "r²SCAN, from the Berry phases and stresses of strained cells, the Born charges and the vibrations at Γ, at 0 K", "program": "dft", "known_error": "In our tests of r²SCAN on three crystals like wurtzite, d₃₃ was 2 to 20% from the measured one, and a soft crystal's coefficients, or those whose electrons' and atoms' parts largely cancel, can be much further off."}, "notes": ["The coefficients are the independent ones of one domain, in Voigt's notation, with x along a and y in the plane of a and b. e is for a held strain, and d for a free crystal.", "The remaining notes are on the crystal's structure and ground state.", "The gap in r²SCAN is typically 20 to 30% too narrow, by our tests."], "caution": "Some of these results are doubtful; see the notes after them.", "values": {"largest_longitudinal_e_C_per_m2": 0.12, "largest_longitudinal_d_pC_per_N": 0.8, "largest_shear_d_pC_per_N": 1.5, "size_of_hydrostatic_d_pC_per_N": 0.0, "largest_longitudinal_g_mV_m_per_N": 8.7, "largest_thickness_coupling_k2_percent": 0.1, "largest_shear_thickness_coupling_k2_percent": 0.2, "largest_clamped_film_e31f_C_per_m2": 0.1, "largest_harvesting_figure_GPa": 0.1, "e_C_per_m2": {"e14": -0.1}, "d_pC_per_N": {"d14": -1.5}, "elastic_constants_GPa": {"C11": 141, "C12": 62.4, "C44": 71.1}}, "structure": {"cell": {"a": 5.46}, "sites": [["Ga", "3c", 0, 0.5, 0.5], ["Al", "1a", 0, 0, 0], ["P", "4e", 0.25, 0.25, 0.25]], "relaxed_in": "r²SCAN", "starting_structure": "an ordered model of a disordered alloy, made by putting other elements into a structure from the Materials Project or the Crystallography Open Database and relaxing it with the learned potential PET-OMat"}, "ground_state": {"method": "r²SCAN", "program": "dft", "energy_above_hull_meV_per_atom": 3, "magnetic_order": "none"}, "notes_on_the_results": {"notes": ["The longitudinal e is largest in size along [111], at −0.12 C/m². Of that, −0.86 comes from the electrons with the atoms held, and +0.74 from the atoms' shifts, to which the vibration at 353 cm⁻¹ (75% P and 25% Ga, by kinetic energy) gives +0.42.", "A plate's most nearly longitudinal thickness vibration has a coupling k² of up to 0.1%, with the plate's normal along [111]. Along it, the static permittivity with the cell held is 10.9, and the stiffness against stretching is 183 GPa. A shear thickness vibration's k² is up to 0.2%, with the normal along [110]. Its motion is along (x, y, z) = (0.00, 0.00, 1.00), with an e of 0.10 C/m² in size and a stiffness at zero field of 71.1 GPa. The static permittivity along that normal is 10.9.", "In a film that its substrate holds in the plane, the transverse coefficient e₃₁,f, which is the charge on its faces for a stretch in the plane, is up to 0.10 C/m² in size, with the film's normal along [001]. With that normal, e₃₁,f is −0.10 C/m² for a stretch along (x, y, z) = (0.71, 0.71, 0.00), against +0.10 for one across that. Of the −0.10, −0.74 comes from the electrons with the atoms held, and +0.64 from the atoms' shifts, to which the vibration at 353 cm⁻¹ (75% P and 25% Ga, by kinetic energy) gives +0.36. The harvesting figure e₃₁,f²/ε is up to 0.1 GPa, with the normal along [001], where the film's relative permittivity is 10.9.", "In size, the largest longitudinal d is 0.8 pC/N, along [111]. The largest voltage coefficient g of a plate with electrodes on its faces, which is d over the free crystal's permittivity, both along its normal, is 8.7 mV m/N, along [111]. The largest shear coefficient of any cut is 1.5 pC/N in size, with the field along [001], and the shear in the plane normal to the field. The crystal isn't polar, so an equal pressure on all sides gives no polarisation.", "The electrons' and the atoms' parts largely cancel, so e and the figures that follow from it are rough."]}, "run_times": {"this_property": ["r²SCAN DFPT Γ-point phonons, permittivity and Born charges with their ground state (8 atoms, 5×5×5 k-mesh, 5×5×5 k-mesh for the density and further k-points of its own for the field's response): 19 s on 16 vCPUs (AMD EPYC).", "r²SCAN single point with Berry-phase polarisation, 3 runs (8 atoms, 6×6×6 k-mesh): 11 to 26 s each on 4 vCPUs (AMD EPYC), summing to 63 s.", "Together these used 9.3 vCPU-minutes."]}}